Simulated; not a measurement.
{"formula": "Sc2ZrCo5B2", "space_group": "P4/mbm", "property": "relaxed structure and formation energy", "method": {"name": "r²SCAN", "program": "dft", "known_error": "On magnetic metals in our tests, it missed measured formation enthalpies by 0.08 eV per atom and volumes by 2% on average. Its competing phases and elements may have used any of our builds. Put on one zero, their energies agreed within 0.13 meV per atom in nine of ten, but about one magnetic run in fifty ended in another state."}, "notes": ["A learned potential took the relaxation's first steps, and DFT finished it. No distortion of lower symmetry was looked for, except any that an order of spins or orbitals brings, so the crystal may be unstable against one.", "The hull is built from a list of measured and predicted phases of these elements, in the same method. Most of those were relaxed by a learned potential and then loosely by DFT, which in a few left the potential's cell as it was.", "In our tests the cohesive energies of 22 transition metals missed by 0.4 eV per atom on average, and a compound carries its elements' errors in proportion.", "The states at the Fermi level are averaged over about 0.1 eV.", "A label such as Co1 counts that element's sites, in the structure's order.", "Our list of phases has no other structure of this formula, so none was compared.", "r²SCAN puts the magnetic metals Cr, Fe and Co too low in energy beside many of their compounds, so one that has been made can seem unstable, most of all where that element is among its competing phases. In our tests, the formation energies of CoSb, Co₂P, Zr₂Co, HfCo₂, FeGe, FeSi and Cr₃Si lay about 0.1 to 0.2 eV per atom above measured ones, but those of Pt's alloys with Cr or Fe (CrPt₃, FePt, FePt₃ and Fe₃Pt) lay about as far below.", "r²SCAN can give a metal moments that are too large, or that the real one lacks, and can choose the wrong order."], "caution": "Some of these results are doubtful; see the notes after them.", "structure": {"cell": {"a": 8.931, "c": 3.032}, "sites": [["Sc", "4g", 0.1744, 0.6744, 0], ["Zr", "2a", 0, 0, 0], ["Co", "2c", 0, 0.5, 0.5], ["Co", "8j", 0.0699, 0.2307, 0.5], ["B", "4g", 0.3821, 0.8821, 0]], "relaxed_in": "r²SCAN", "before_relaxation": {"source": "a calculated one from the Alexandria database", "space_group": "P4/mbm", "cell": {"a": 8.916, "c": 3.069}, "sites": [["Sc", "4g", 0.174, 0.674, 0], ["Zr", "2a", 0, 0, 0], ["Co", "2c", 0, 0.5, 0.5], ["Co", "8j", 0.0708, 0.2308, 0.5], ["B", "4g", 0.3816, 0.8816, 0]]}}, "values": {"formation_energy_eV_per_atom": -0.418, "energy_above_hull_meV_per_atom": 66, "cohesive_energy_eV_per_atom": 5.39, "band_gap_eV": 0.0, "states_at_fermi_level_per_eV_per_atom": 0.21, "unenhanced_sommerfeld_coefficient_mJ_per_K2_per_mol_of_atoms": 0.49, "density_g_per_cm3": 6.83, "volume_Å3_per_atom": 12.09, "magnetic_order": "ferrimagnetic", "kind_of_order_is_decided_in_this_method": false, "net_moment_μB_per_formula_unit": 0.29, "dimensions_of_bonding": 3, "is_polar": false, "nearest_neighbours_Å": {"Co–B": 2.08, "Sc–B": 2.62, "Zr–Co": 2.63}, "neighbours": {"Sc": "3 B (1 at 2.62 and 2 at 2.66 Å), 10 Co (2 at 2.67 and 8 at 2.79 Å), 2 Sc at 3.03 Å and 2 Zr at 3.30 Å", "Zr": "8 Co at 2.63 Å, 2 Zr at 3.03 Å and 4 Sc at 3.30 Å", "Co1": "4 B at 2.13 Å, 4 Co at 2.49 Å and 4 Sc at 2.67 Å", "Co2": "2 B at 2.08 Å (94° apart), 2 Co at 2.49 and 2.52 Å, 2 Zr at 2.63 Å and 4 Sc at 2.79 Å", "B": "6 Co (4 at 2.08 and 2 at 2.13 Å) and 3 Sc (1 at 2.62 and 2 at 2.66 Å) [BCo₆Sc₃ tricapped trigonal prism]"}, "lowest_mixture_of_other_formulas": [{"formula": "ScCo2", "space_group": "Fd-3m", "share_of_atoms": 0.6, "formation_energy_eV_per_atom": -0.275, "structure_is_from": "the Materials Project"}, {"formula": "ZrB2", "space_group": "P6/mmm", "share_of_atoms": 0.3, "formation_energy_eV_per_atom": -1.063, "structure_is_from": "the Materials Project"}, {"formula": "Co", "share_of_atoms": 0.1}], "energy_above_that_mixture_meV_per_atom": 66}, "notes_on_the_results": {"notes": ["Another order lies about as low in the rougher runs, and the net moment is small, so the kind of order isn't decided.", "The formation energy is relative to hcp Sc (ferromagnetic in r²SCAN, unlike the real metal; the moments lower that metal by about 40 meV per Sc atom), ω-Zr (lower in r²SCAN than its usual form), ferromagnetic fcc Co (lower in r²SCAN than its usual form) and α-rhombohedral B.", "Its electrons could fill whole bands, but these overlap the next by at least 1.20 eV."]}, "run_times": {"relaxation_and_ground_state": ["The learned potential PET-OMat, first guess at the structure, which DFT may not use (20 atoms): 10 s on 4 vCPUs (Intel Xeon).", "r²SCAN single point (20 atoms, 40 k-points, spin-polarised): 5.7 min on 4 vCPUs (AMD EPYC).", "r²SCAN single point, 6 runs (spin-polarised, light settings): from 2.2 min (20 atoms, 224 k-points) to 5.8 min (40 atoms, 128 k-points) on 16 vCPUs, summing to 24 min.", "r²SCAN relaxation, 3 runs (20 atoms, 144 k-points, spin-polarised, 5 steps): 19 to 31 s each on 16 vCPUs, summing to 72 s.", "r²SCAN single point (20 atoms, 224 k-points, light settings): 12 s on 4 vCPUs (AMD EPYC).", "r²SCAN single point, 75 runs (20 atoms, spin-polarised): from 11 s to 8.8 min (both of those: 224 k-points, light settings) on 16 vCPUs, summing to 62 min.", "r²SCAN single point with band energies (20 atoms, 352 k-points, bands at 140 k-points, spin-polarised): 37 s on 16 vCPUs (AMD EPYC).", "Together these used 24 vCPU-hours."]}}